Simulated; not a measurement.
{"property": "core-level binding energies and their shifts (XPS)", "surface": "bare monoclinic HfO₂(-111)", "species": "H2S (hydrogen sulfide), adsorbed whole. Its S is bonded to 1 Hf of the surface. It donates 1 hydrogen bond.", "structure_from": "r²SCAN+rVV10 in our DFT code relaxed it, after a search with a learned potential. It's the lowest structure found in which the adsorbate stays whole, but the search also met a lower product of a reaction. In that functional it lies at -0.90 eV from the clean slab and the free adsorbate.", "series": ["Core levels after adsorption of the hydrides of Si, P, S and Cl on bare monoclinic HfO₂(-111), changing the element", "Core levels after adsorption of the hydrides of group 16 on bare monoclinic HfO₂(-111), changing the element", "Core levels after adsorption of H2S and the thiols, RSH, on bare monoclinic HfO₂(-111), changing the group R", "Core levels after adsorption of H2S on bare oxides, changing the oxide", "Core levels after adsorption of H2S on bare HfO₂, changing its form and face", "Core levels after adsorption of H2S on monoclinic HfO₂(-111), changing how the surface is ended"], "slab": "The slab was cut from the bulk crystal, with 3 trilayers, of which the lowest is held. Its back is bare and relaxed. Here its cell has 72 O, 36 Hf, S and 2 H in all, on 1.31 nm², which makes 0.76 of the added species per nm².", "definition": "A binding energy is the energy that takes one electron out of that atom's core shell, with the other electrons relaxed and the nuclei held, as in the main line of an X-ray photoelectron spectrum (XPS). It counts from the clean face's vacuum level, with the substrate's own lines held where they are on the clean face, as spectra are aligned in practice. A measured spectrum counts from the sample's Fermi level, and so lies several eV lower, so it's the distances between the lines here, the substrate's included, that compare with one. A shift is this line less the other, so that a positive one is a higher binding energy. Its initial-state part is the change in the depth of the shell's Kohn–Sham level without a hole, and its final-state part is the rest, which is negative where the hole is better screened. Satellites, multiplets and vibrations are left out.", "method": "Plane-wave PAW DFT in VASP 6.6.1, in r²SCAN, HSE06 and PBEsol, all on that one structure, with a cutoff of 450 eV, real-space projectors, Gaussian smearing of 0.05 eV, the Γ point, and the Coulomb kernel cut off across the vacuum. The PAW files are O, Hf_sv_GW, S_GW and H. Each energy is the difference of two self-consistent total energies, with and without the hole (ΔSCF). The hole is spherical and has no spin, and the rest of the core is frozen. The runs have no spin. The electron leaves the slab. Our own classical correction turns the thin slab, with a hole in every cell, into a thick solid with one hole. It treats the hole as a charge in a layered dielectric (after Komsa and Pasquarello, Phys. Rev. Lett. 110, 095505, 2013), whose permittivity is the slab's own answer to a field in r²SCAN. With a hole the bands' fillings are held, with few or no empty bands, so VASP's warnings of too few bands and of their order are expected. The energy is minimised until a step gains under 3 meV, or for at most 16 steps (twice, if those still gain over 30), in PBEsol from the ground state's orbitals, and then in each other functional from the last one's. That aims at the state which grows out of the ground state, though where the hole pulls an empty level down, electrons can drift into it. Charges are Bader's, from critic2, and count the hole's own. They're only a rough guide to a shift, since a hole makes its atom's basin swell, and the border between two atoms of one element moves easily. So a species' gain of Bader electrons overstates what the hole draws from the slab, most of all where its atom is bonded to the surface. A bond here is a distance within about 0.4 Å of the sum of two covalent radii.", "scale": "The calculation gives only differences, so each functional is made to match one measured line of each element, which no shift depends on: S 2p3/2 at 170.2 eV in H2S gas (as given by Jolly, 1980); Hf 4f7/2 at 14.2 eV from the Fermi level in hafnium (as given by the X-Ray Data Booklet), with HSE06 made to match r²SCAN on HfCl4 gas instead; O 1s at 539.9 eV in H2O gas (as given by Ozaki et al., 2016). ", "known_errors": "Our lab check was on OH, water and small molecules on oxides, half of them on TiO₂. r²SCAN missed 14 measured shifts between two lines of one element in one sample by 0.30 eV on average, or 11% of their mean size (HSE06 by 0.31 eV and PBEsol by 0.29 eV), and by 1.1 at most, and had the right sign in 14 of the 14 of 0.2 eV or more. It missed 4 distances between lines of unlike elements by 0.34 eV on average, or 0.16% (HSE06 by 0.26 eV and PBEsol by 0.53 eV), and by 0.5 at most. That met our own marks. It had no case like this one, with such a species on this sort of substrate, so these values' errors may be larger. A transition metal's own line in a compound is less sure: r²SCAN missed 6 measured shifts of Ti, Cr, Fe and Co between gases by 0.45 eV on average, or 18% (HSE06 by 0.30 eV). The scale of Hf is set in a metallic crystal, and carries over to other materials less well. On such scales r²SCAN's binding energies of gases were off from measurements by -0.1 to +0.1 eV for Sn, -1.2 to -0.3 eV for Ti, -1.1 to -0.3 eV for Cr, +0.3 to +0.4 eV for Fe and +0.2 to +0.9 eV for Co (at most 0.3%), and no other element was tested. A distance between such a line and another element's has that error too, and shifts between like compounds should be surer. On the molecules by which we chose the PAW files, r²SCAN's shifts differed on average from those of all-electron PySCF, whose whole core relaxes, by 0.29 eV for S (6%; 6 molecules; 0.05 eV in the final-state part alone), 0.04 eV for Hf (2%; 3 molecules; 0.25 eV in the final-state part alone) and 0.03 eV for O (2%; 8 molecules; 0.05 eV in the final-state part alone). In tests on a few insulators and semiconductors, a line moved by 0.03 eV on average and 0.16 at most with the holes twice as far apart, at the same coverage (21 holes, in PBEsol); by 0.03 eV on average and 0.10 at most with a thicker slab (9 holes, in PBEsol); by 0.01 eV on average and 0.08 at most with a finer k-mesh (15 holes, in PBEsol); by 0.03 eV on average and 0.13 at most with a cutoff of 600 eV and exact projectors (9 holes, in r²SCAN). Between our thin slabs of one compound, the distance of the substrate's own lines from each other varies by up to about 0.4 eV (0.7 in SrTiO₃). No shift of a surface species from a free molecule was checked against measurements, and such a one also has the error of the face's vacuum level. The lines are for this coverage, and include the field of the species in the other cells. In three PBEsol tests outside metals, a quarter of the coverage moved a line by 0.14 to 0.37 eV, or 14 to 27% of the species' change to the vacuum level. A line also depends on its structure: bonds 0.02 Å shorter moved one molecule's Hf 4f by 0.22 eV.", "substrate": {"about": "Its own lines are of a hole on one atom near the clean slab's middle, which is only 4 Å under its outermost atoms, moved by their initial-state shifts to the mean of that element's atoms there.", "binding_energy_eV": {"Hf 4f7/2": {"r²SCAN": 21.57, "HSE06": 21.54, "PBEsol": 21.24}, "O 1s": {"r²SCAN": 535.48, "HSE06": 535.48, "PBEsol": 535.65}}, "standard_deviation_of_those_atoms'_levels_in_r²SCAN_eV": {"Hf": 0.1, "O": 0.33}, "electronic_permittivity_in_the_slab's_middle_in_r²SCAN": 4.5, "change_of_the_vacuum_level_from_the_clean_face's_in_r²SCAN_eV": -0.13}, "lines": [{"line": "S 2p3/2", "atom": "S1", "which_is": "S in H2S, bonded to 2 H, and to Hf of the surface", "atoms_like_it_with_itself": 1, "bond_lengths_ang": {"H": [1.35, 1.39], "surface Hf": [2.8]}, "hydrogen_bonds": ["donated to O, 1.79 Å from the H"], "height_over_the_clean_face's_outermost_heavy_atom_ang": 1.6, "binding_energy_eV": {"r²SCAN": 168.83, "HSE06": 168.9, "PBEsol": 168.78}, "shifts": [{"from": "free H2S's S bonded to 2 H", "eV": {"r²SCAN": -1.37, "HSE06": -1.3, "PBEsol": -1.42}, "initial-state_part_in_r²SCAN_eV": 0.61, "final-state_part_in_r²SCAN_eV": -1.98}], "in_r²SCAN": {"bader_charge_without_and_with_the_hole_e": [-0.15, -0.13], "species'_gain_of_bader_electrons_with_the_hole": 0.26, "correction_for_the_hole's_images_already_included_eV": 2.53}}, {"line": "Hf 4f7/2", "atom": "Hf2", "which_is": "surface Hf bonded to 6 O, and to S of the species", "atoms_like_it_with_itself": 1, "bond_lengths_ang": {"O": [2.07, 2.08, 2.11, 2.15, 2.23, 2.29], "species S": [2.8]}, "height_over_the_clean_face's_outermost_heavy_atom_ang": -1.1, "binding_energy_eV": {"r²SCAN": 21.79, "HSE06": 21.79, "PBEsol": 21.45}, "shifts": [{"from": "the substrate's own line", "eV": {"r²SCAN": 0.23, "HSE06": 0.25, "PBEsol": 0.21}, "initial-state_part_in_r²SCAN_eV": 0.2, "final-state_part_in_r²SCAN_eV": 0.03}], "in_r²SCAN": {"bader_charge_without_and_with_the_hole_e": [2.62, 2.72], "correction_for_the_hole's_images_already_included_eV": 2.21}}], "agreement_of_the_functionals": {"shifts_whose_sign_they_agree_on": 2, "shifts_whose_sign_they_disagree_on": 0, "their_mean_span": "0.08 eV, or 10% of the shifts' mean size"}, "clean_face's_top_atoms'_binding_energies_in_r²SCAN_eV": ["Hf bonded to 6 O, 1.4 Å deep: 21.67", "Hf bonded to 7 O, 1.4 Å deep: 21.33"], "structure": {"about": "In Å, with z along the outward normal. The atoms with lines are numbered, and the rest of the species and the slab's nearest atoms follow.", "cell_ang": [[11.87, 0.0, 0.0], [-4.945, 11.033, 0.0], [0.0, 0.0, 21.0]], "atoms": ["S1 0.00 0.00 0.00", "Hf2 -0.64 -0.64 -2.65", "H 1.05 -0.79 0.29", "H 0.77 1.03 -0.54", "O 1.44 2.33 -1.57", "O -0.59 -1.00 -4.69", "O -1.84 -2.22 -2.03", "O 1.38 -0.06 -2.86", "O 0.61 -2.38 -2.49", "O -2.66 -0.18 -3.48", "O -1.26 1.50 -2.13", "Hf -0.05 3.30 -2.51", "Hf 2.58 1.59 -3.05", "Hf -3.69 -2.08 -3.01", "Hf 2.51 -1.86 -3.05", "Hf -2.31 -0.12 -5.59", "Hf -0.68 -4.07 -2.48", "Hf -3.11 1.84 -3.03"]}, "run_times": ["the ground state of a slab in VASP, in PBEsol and then r²SCAN and then HSE06, with its answer to a field (111 atoms): 3,422 s on 16 vCPUs (AMD EPYC).", "a core hole of a slab in VASP, in PBEsol and then r²SCAN and then HSE06, 2 runs (111 atoms): 1,455 to 2,498 s each on 16 vCPUs (AMD EPYC)."]}